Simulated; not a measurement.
{"formula": "Ta2VRh", "space_group": "Ama2", "property": "relaxed structure and formation energy", "method": {"name": "r²SCAN", "program": "dft", "known_error": "On alloys and other crystals with few anions or none in our tests, it missed measured formation enthalpies by 0.05 eV per atom and volumes by 1.5% on average. Its competing phases and elements may have used any of our builds. Put on one zero, their energies agreed within 0.13 meV per atom in nine of ten, but about one magnetic run in fifty ended in another state."}, "notes": ["A learned potential took the relaxation's first steps, and DFT finished it. No distortion of lower symmetry was looked for, except any that an order of spins or orbitals brings, so the crystal may be unstable against one.", "The values with spin–orbit coupling rest on a further run, with no atom moved. All the others leave it out.", "The hull is built from a list of measured and predicted phases of these elements, in the same method. Most of those were relaxed by a learned potential and then loosely by DFT, which in a few left the potential's cell as it was.", "In our tests the cohesive energies of 22 transition metals missed by 0.4 eV per atom on average, and a compound carries its elements' errors in proportion.", "The states at the Fermi level are averaged over about 0.1 eV.", "A label such as Ta1 counts that element's sites, in the structure's order.", "The formation energy is relative to bcc Ta, bcc V and fcc Rh."], "structure": {"cell": {"a": 5.082, "b": 7.075, "c": 7.044}, "sites": [["Ta", "4a", 0, 0, 0], ["Ta", "4b", 0.25, 0.1245, 0.382], ["V", "4b", 0.25, 0.3745, 0.1314], ["Rh", "4b", 0.25, 0.2497, 0.754]], "relaxed_in": "r²SCAN", "before_relaxation": {"source": "a calculated one from the Open Quantum Materials Database", "space_group": "Ama2", "cell": {"a": 5.102, "b": 7.1, "c": 7.071}, "sites": [["Ta", "4a", 0, 0, 0], ["Ta", "4b", 0.25, 0.125, 0.3813], ["V", "4b", 0.25, 0.3754, 0.131], ["Rh", "4b", 0.25, 0.2488, 0.7537]]}}, "values": {"formation_energy_eV_per_atom": -0.332, "energy_above_hull_meV_per_atom": 34, "cohesive_energy_eV_per_atom": 6.84, "band_gap_eV": 0.0, "states_at_fermi_level_per_eV_per_atom": 0.46, "unenhanced_sommerfeld_coefficient_mJ_per_K2_per_mol_of_atoms": 1.09, "density_g_per_cm3": 13.52, "volume_Å3_per_atom": 15.83, "magnetic_order": "none", "formation_energy_with_spin_orbit_eV_per_atom": -0.336, "band_gap_with_spin_orbit_eV": 0.0, "states_at_fermi_level_with_spin_orbit_per_eV_per_atom": 0.48, "dimensions_of_bonding": 3, "is_polar": true, "nearest_neighbours_Å": {"Ta–V": 2.49, "Ta–Ta": 2.54, "Ta–Rh": 2.77}, "neighbours": {"Ta1": "6 Ta (2 at 2.54, 2 at 3.06 and 2 at 3.10 Å), 4 Rh (2 at 2.78 and 2 at 2.82 Å) and 4 V (2 at 3.02 and 2 at 3.08 Å)", "Ta2": "4 V (1 at 2.49, 1 at 2.50 and 2 at 3.09 Å), 4 Rh (1 at 2.77, 1 at 2.80 and 2 at 2.84 Å) and 6 Ta (2 at 3.06, 2 at 3.09 and 2 at 3.10 Å)", "V": "8 Ta (2 at 2.49 to 2.50 and 6 at 3.02 to 3.09 Å), 4 Rh (1 at 2.79, 1 at 2.80 and 2 at 2.82 Å) and 2 V at 3.10 Å", "Rh": "8 Ta at 2.77 to 2.84 Å and 4 V (1 at 2.79, 1 at 2.80 and 2 at 2.82 Å) [icosahedron]"}, "lowest_mixture_of_other_formulas": [{"formula": "Ta2V3Rh", "space_group": "P6_3/mmc", "share_of_atoms": 0.5, "formation_energy_eV_per_atom": -0.314, "structure_is_by_analogy": true}, {"formula": "Ta3Rh", "space_group": "Pm-3n", "share_of_atoms": 0.4, "formation_energy_eV_per_atom": -0.364, "structure_is_by_analogy": true}, {"formula": "TaRh2", "space_group": "I4_1/amd", "share_of_atoms": 0.1, "formation_energy_eV_per_atom": -0.633, "structure_is_from": "our own calculations"}], "energy_above_that_mixture_meV_per_atom": 34}, "notes_on_the_results": {"notes": ["Another structure of this formula, one built by analogy with a form of Ta₂VIr, in space group Fm-3m, lies 61 meV per atom above the crystal.", "No lower state came from starting with parallel or opposed spins."]}, "run_times": {"relaxation_and_ground_state": ["The learned potential PET-OMat, first guess at the structure, which DFT may not use (8 atoms): 10 s on 4 vCPUs (AMD EPYC).", "r²SCAN single point, 8 runs (8 atoms): from 17 s (250 k-points, light settings) to 61 s (250 k-points, spin-polarised, light settings) on 4 vCPUs (Intel Xeon), summing to 4.7 min.", "r²SCAN single point, 4 runs (16 atoms, 128 k-points, spin-polarised, light settings): 33 to 42 s each on 16 vCPUs, summing to 2.6 min.", "r²SCAN relaxation (8 atoms, 288 k-points, 5 steps): 11 s on 16 vCPUs (Intel Xeon).", "r²SCAN single point with band energies (8 atoms, 360 k-points, bands at 275 k-points): 18 s on 16 vCPUs (Intel Xeon).", "r²SCAN single point with density of states (8 atoms, 128 k-points, 1,024-point k-mesh for the density of states): 35 s on 4 vCPUs (Intel Xeon).", "r²SCAN+SOC single point with density of states (8 atoms, 128 k-points, 1,024-point k-mesh for the density of states): 53 s on 16 vCPUs (Intel Xeon).", "Together these used 85 vCPU-minutes."]}}